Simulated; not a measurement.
{"formula": "MnVS4", "space_group": "P2/m", "property": "magnetic moments under pressure", "method": {"name": "r²SCAN+rVV10, from cells of slightly less and more volume with the shape and atoms relaxed, at 0 K", "program": "dft", "known_error": "In our tests of r²SCAN on three strongly magnetic metals, the net moment's fall with pressure was within 12% of the measured one in two of them, but three times too small in YFe₂, and in 29 crystals whose d ln m/d ln V was 1 or more, another meta-GGA found no magnetic order in half, and typically differed by a factor of two in the rest."}, "notes": ["Its molecules, chains or layers are only weakly bound to one another, so the modulus, and any slope per GPa, is rough.", "The remaining notes are on the crystal's structure and ground state.", "Without a U, r²SCAN+rVV10 can turn an insulating sulfide or selenide with moments into a metal, as r²SCAN did GaV₄S₈ in our tests, though most such metals had no gap in HSE06 either.", "r²SCAN+rVV10 can give a metal moments that are too large, or that the real one lacks, and can choose the wrong order."], "caution": "The crystal's structure or ground state is in some doubt; see the notes after the results.", "values": {"log_moment_slope_with_log_volume": 0.15, "hydrostatic_bulk_modulus_GPa": 31.7}, "structure": {"cell": {"a": 5.841, "b": 3.302, "c": 5.586, "beta": 89.76}, "sites": [["Mn", "1a", 0, 0, 0], ["V", "1e", 0.5, 0.5, 0], ["S", "2m", 0.3303, 0, 0.7558], ["S", "2n", 0.164, 0.5, 0.2398]], "relaxed_in": "r²SCAN+rVV10", "starting_structure": "a calculated one from the Alexandria database"}, "ground_state": {"method": "r²SCAN+rVV10", "program": "dft", "energy_above_hull_meV_per_atom": 32, "magnetic_order": "ferromagnetic", "kind_of_order_is_decided_in_this_method": false}, "notes_on_the_results": {"notes": ["With 2% less and more volume (steps of 0.02 in ln V), and the shape and atoms relaxed, in the same magnetic order, the pressure changes by +0.69 and −0.57 GPa, which is a bulk modulus of 31.7 GPa. Each 1% of volume changes a by 0.06%, b by 0.09% and c by 0.85%, and the angles too.", "The integral of the spin density's size, which is 0.92 μB per atom, changes by −0.39% when squeezed and by +0.23% when stretched, so d ln m/d ln V is 0.15. The net moment changes by +0.013 and 0.000 μB per formula unit.", "The remaining notes are on the crystal's structure and ground state.", "The crystal's relaxation moved far from the starting structure.", "The magnetic order is undecided, since the lowest states are too close to rank with confidence."]}, "run_times": {"this_property": ["r²SCAN+rVV10 relaxation in a fixed cell, 7 runs (6 atoms, 792 k-points, spin-polarised): from 19 s (1 step) to 37 s (3 steps) on 16 vCPUs, summing to 2.9 min."]}}